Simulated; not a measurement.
{"formula": "CaIrIn2", "space_group": "Pnma", "property": "Bader charges", "method": {"name": "r²SCAN, with Bader's analysis of the density", "program": "our DFT code", "known_error": "In our tests on over 100 crystals, our DFT code's and VASP's mean charges of an element differed by 0.01 e in the median, and by about 0.3 e at most, in perchlorates, where our DFT code's match a calculation with all the electrons."}, "notes": ["Sites are numbered by element in the order of the structure's list, and are given only where an element's atoms differ by 0.05 e or more.", "A Bader charge is not an oxidation state: in a salt it's usually smaller, and in an alloy it also counts how the atoms share the space.", "Our own script averages the atoms' charges, and gives any maximum of the density on a bond between two like atoms of a non-metal or metalloid to those atoms.", "Electrons between the atoms, as in an electride, count as an atom's unless the density has a maximum there.", "The values leave out spin–orbit coupling."], "values": {"mean_charges_e": {"Ca": 1.39, "Ir": -1.62, "In": 0.12}, "charges_of_unlike_sites_e": {"Ir1": -1.59, "Ir2": -1.65, "In1": 0.08, "In2": 0.15}, "mean_basin_volumes_Å3": {"Ca": 14.3, "Ir": 27.9, "In": 23.8}}, "structure": {"cell": {"a": 15.968, "b": 7.838, "c": 5.734}, "sites": [["Ca", "4c", 0.102, 0.25, 0.2481], ["Ca", "4c", 0.3622, 0.25, 0.9595], ["Ir", "4c", 0.1861, 0.25, 0.7306], ["Ir", "4c", 0.4296, 0.25, 0.4806], ["In", "8d", 0.0398, 0.0543, 0.7528], ["In", "8d", 0.212, 0.55, 0.965]], "relaxed_in": "r²SCAN", "starting_structure": "a calculated one from the Materials Project"}, "ground_state": {"method": "r²SCAN", "program": "our DFT code", "energy_above_hull_meV_per_atom": 0, "magnetic_order": "none"}, "run_times": {"this_property": ["Our DFT code, r²SCAN single point with Bader charges (32 atoms, 140 k-points): 72 s on 16 vCPUs (AMD EPYC)."]}}